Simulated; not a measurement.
{"material": "R-3c Zr₃O(0001) on Fm-3m Pd(111)", "family": "joints between two conductors", "design": {"substrate": "Pd", "film": "Zr3O", "fit": 1}, "method": "One abrupt interface between two stoichiometric slabs in vacuum, at 0 K, with the film strained to the substrate. Indices are on the axes of each space group's standard setting. Each crystal was relaxed beforehand in r²SCAN+rVV10 in VASP. The learned potential PET-MAD ranked its faces and endings, and with D3 chose the arrangement, and but for magnetic metals and some other magnets set the film's thinning and inner displacements and each slab's far face, which DFT holds as they are. r²SCAN+rVV10 in our DFT code (PAW, 480 eV, dipole correction) relaxed up to 6 Å on each side of the interface, and the same atoms of each slab alone, for up to three pairs of endings. The values are those of the pair with the highest work of separation less the cost of its two cuts, which is the potential's less what the bare slabs gain in DFT.", "check_against_measurements": {"summary": "The works were compared with published values for 30 pairs. The 6 pairs of solid elements, whose values rest on estimated surface energies, were 0.27 J/m² off (root mean square), but the 24 of a metal on a carbide, nitride or boride, mostly measured as liquid drops and then raised by 28% (the median by which the solid metals' calculated surface energies exceed their liquids' measured surface tensions), were 1.3 J/m² too high on average, and their differences hardly beat predicting none (1.15 against 1.26 J/m²). The work functions of 41 faces, nearly all of elements, were 0.31 eV off, and 0.11 eV too low on average. Works between other compounds, and the distance, are unchecked. About a fifth of the library was added after this comparison: most of its magnets, ordered alloys and semimetals, every crystal of over 24 atoms, and those with Pr, Nd or a noble gas.", "properties": {"work of separation": {"bar": "missed, with an error in a change of 1.18 J/m², against a bar of 0.45 and 1.44 for predicting no change", "least_change_taken_as_resolved": "1.45 J/m²"}, "contact potential": {"bar": "missed, with an error in a change of 0.41 eV, against a bar of 0.30 and 0.82 for predicting no change", "least_change_taken_as_resolved": "0.45 eV"}}}, "warnings": ["Nothing tests how far the two crystals would react in time, or whether this interface could be grown. Other faces, endings or oxygen contents can give very different values."], "substrate": {"formula": "Pd", "space_group": "Fm-3m", "lattice_lengths_A": [3.897, 3.897, 3.897], "face": "(111)", "cells_in_the_ending": 1, "outer_planes_before_relaxing": "Pd, Pd at 2.3 Å", "bare_work_function_eV": 5.33}, "film": {"formula": "Zr3O", "space_group": "R-3c", "lattice_lengths_A": [5.644, 5.644, 15.541], "face": "(0001)", "cells_in_the_ending": 1, "outer_planes_before_relaxing": "Zr₃, O at 1.3 Å, Zr₃ at 2.6 Å", "on_the_relaxed_bare_face": "each element's outermost atom lies at a depth of 0.0 Å for Zr and 1.3 Å for O", "note": "The lattice lengths are the unstrained crystal's, and the bare levels the strained film's.", "bare_work_function_eV": 4.43}, "fit": "1 cell of Zr₃O(0001) on 4 of Pd(111), with [11-20] along [10-1], in 26.3 Å² and 44 atoms; the film is strained by −2.3% and −2.3% in the plane and +1.9% along its normal", "values": {"work_of_separation_J_per_m2": 5.49, "shortest_distance_across_A": 2.5, "contact_potential_eV": -0.9}, "standard_errors": {}, "definitions": {"work_of_separation_J_per_m2": "The energy to part the interface into two relaxed slabs, with the film still strained.", "shortest_distance_across_A": "The shortest distance between an atom of the substrate and one of the film.", "contact_potential_eV": "The film's work function less the substrate's, on the bare faces that join."}, "search": ["the learned potential PET-MAD, with D3's dispersion, relaxed 32 placings of 2 pairs of endings, and has a work of separation of 5.43 J/m² for this one", "Zr₃O ends, before relaxing and in one cell of its face, in Zr₃, O at 1.3 Å, Zr₃ at 2.6 Å"], "other_endings": [], "bonding": "shortest distance across 2.50 Å (Zr–Pd, the film's atom first); contacts within 1.17 times their covalent radii and 0.7 Å of both atoms' shortest: Zr–Pd 30.4 per nm² at 2.50–3.21 Å", "structure": {"cell_A": [[5.512, 0.0, 0.0], [-2.756, 4.773, 0.0], [0.0, 0.0, 38.4]], "symbols": "Pd Pd Pd Pd Pd Pd Pd Pd Pd Pd Pd Pd Pd Pd Pd Pd Pd Pd Pd Pd Pd Pd Pd Pd O Zr Zr Zr O Zr Zr Zr O Zr Zr Zr O Zr Zr Zr O Zr Zr Zr", "substrate_atoms": 24, "positions_from_the_learned_potential_A": [[1.38, 0.8, 6.71], [0.0, 1.59, 8.97], [-1.38, 2.39, 11.2], [1.38, 0.8, 13.43], [-0.0, 1.61, 15.68], [0.03, 0.1, 17.99], [0.0, 3.18, 6.71], [-1.38, 3.97, 8.97], [2.76, 4.77, 11.2], [0.01, 3.19, 13.43], [-1.38, 3.98, 15.67], [4.01, 2.43, 17.96], [4.14, 0.8, 6.71], [2.76, 1.59, 8.97], [1.38, 2.39, 11.2], [4.14, 0.79, 13.43], [2.75, 1.57, 15.67], [0.07, 4.68, 17.89], [2.76, 3.18, 6.71], [1.38, 3.97, 8.97], [0.0, 4.77, 11.2], [2.77, 3.18, 13.42], [1.42, 3.96, 15.67], [1.37, 2.36, 18.03], [1.41, 2.16, 31.69], [2.32, 3.7, 30.64], [-0.38, 2.17, 30.65], [2.28, 0.6, 30.65], [-1.35, 3.75, 29.34], [0.46, 3.78, 28.06], [0.47, 0.53, 28.07], [3.29, 2.15, 28.07], [4.16, 0.57, 26.77], [-0.41, 2.12, 25.44], [2.35, 0.6, 25.44], [2.29, 3.75, 25.45], [1.41, 2.16, 24.13], [3.22, 2.19, 22.82], [0.46, 3.72, 22.82], [0.52, 0.56, 22.83], [-1.35, 3.75, 21.52], [2.28, 0.6, 20.21], [2.31, 3.72, 20.22], [-0.4, 2.16, 20.22]], "relaxed_positions_A": [[1.38, 0.8, 6.71], [0.0, 1.59, 8.97], [-1.38, 2.39, 11.2], [1.37, 0.79, 13.44], [-0.02, 1.6, 15.7], [0.07, 0.06, 18.0], [0.0, 3.18, 6.71], [-1.38, 3.97, 8.97], [2.76, 4.77, 11.2], [-0.0, 3.18, 13.44], [-1.38, 3.97, 15.7], [4.04, 2.38, 17.97], [4.14, 0.8, 6.71], [2.76, 1.59, 8.97], [1.38, 2.39, 11.2], [4.13, 0.79, 13.44], [2.73, 1.55, 15.7], [0.08, 4.65, 17.95], [2.76, 3.18, 6.71], [1.38, 3.97, 8.97], [0.0, 4.77, 11.2], [2.76, 3.17, 13.43], [1.41, 3.95, 15.69], [1.39, 2.33, 18.09], [1.38, 2.21, 31.76], [2.29, 3.75, 30.72], [-0.41, 2.22, 30.73], [2.25, 0.64, 30.73], [-1.37, 3.79, 29.42], [0.44, 3.83, 28.14], [0.44, 0.57, 28.14], [3.26, 2.2, 28.15], [4.14, 0.62, 26.84], [-0.44, 2.17, 25.52], [2.32, 0.65, 25.52], [2.26, 3.8, 25.53], [1.38, 2.21, 24.19], [3.2, 2.24, 22.86], [0.44, 3.77, 22.86], [0.51, 0.62, 22.87], [-1.38, 3.8, 21.55], [2.26, 0.64, 20.25], [2.29, 3.79, 20.26], [-0.44, 2.21, 20.25]], "largest_force_eV_per_A": 0.022}, "run_times": ["structure search with the learned potential PET-MAD and D3 (44 atoms): 93 s on 16 vCPUs (AMD EPYC).", "r²SCAN+rVV10 relaxation of a slab in our DFT code, 3 runs (20 to 44 atoms): 45 to 109 s each on 16 vCPUs (Intel Xeon).", "r²SCAN+rVV10 single point of a slab in our DFT code, 3 runs (20 to 44 atoms): 44 to 332 s each on 16 vCPUs (AMD EPYC, Intel Xeon)."]}